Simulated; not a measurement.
{"title": "Addition across a double bond, on α-cristobalite SiO₂(101) with 4.9 single silanols per nm²: MoOCl₄ binds at O–H, whose hydrogen goes to the ligand O", "sort": "addition across a double bond", "process": "Steps of this sort occur in a precursor's half-cycle of atomic layer deposition. These molecules and this surface are one of many combinations that were calculated for comparison, and need not be a working process.", "equation": "O–H* + MoOCl₄ → O–MoCl₄(OH)*", "notation": "A star marks what is bound to the surface.", "surface": "α-cristobalite SiO₂(101) with 4.9 single silanols per nm²", "molecules": ["MoOCl₄, tetrachlorooxomolybdenum"], "series": [{"series": "on α-cristobalite SiO₂(101) with 4.9 single silanols per nm²: MOCl₄ binds at O–H, whose hydrogen goes to the ligand O", "what_changes": "the central atom M", "here": "Mo"}, {"series": "on α-cristobalite SiO₂(101) with 4.9 single silanols per nm²: a precursor of Mo binds at O–H, whose hydrogen goes to the ligand O", "what_changes": "the rest of the precursor", "here": "MoOCl₄"}], "method": {"slab": "The slab was cut from the bulk crystal, with two sheets of tetrahedra. Its lowest layers are held at the bulk's places, and their cut bonds are capped with H. Its top was annealed with the learned potential PET-MAD-S 1.6, and r²SCAN+rVV10 then chose among several forms. The cell has r²SCAN+rVV10's own lattice constants. For this record DFT relaxed all but the 40 held atoms of the slab's 112 (Si₃₂H₁₆O₆₄), in a periodic cell of 12.86 by 12.86 Å at 99° (1.63 nm²) that is 25 Å high.", "dft": "Plane-wave PAW DFT in our DFT code, with a cutoff of 540 eV (around which the plane waves fade out), the Γ point alone, Gaussian smearing of 0.01 eV and a dipole correction. Each gas is one molecule in a box, at the same cutoff. Structures were converged on r²SCAN+rVV10's own forces, to 0.03 eV/Å unless a doubt says otherwise, by our optimiser, in which a learned potential only chooses the next point. Each energy is then a single point with a search for lower electronic states, magnetic ones included. The values in HSE06-D3(BJ), rev-vdW-DF2, RPBE and ωB97M-V are such single points on r²SCAN+rVV10's structures, and not those methods' own minima or saddles. RPBE has no dispersion term, so can put a state that dispersion binds, as it does a large adsorbed molecule, far too high.", "search": "Paths were searched with the potential PET-MAD (PET-MAD-S 1.6, learned from r²SCAN without spin), with D3(BJ) added. From 8 choices of reacting atoms it relaxed 191 poses with the bonds half made, tried to climb from 33 of them to saddles, and drove the bonds from 20 other starts, and found 44 paths, repeats included. The choices were of these sorts: at an OH bonded to one Si, with that group's own hydrogen; at an OH bonded to one Si, with the proton of a neighbour, an OH bonded to one Si; at an OH bonded to one Si, with that group's own hydrogen, from a start that also touches an OH bonded to one Si. A second learned potential made 159 further searches for saddles and relaxed 200 poses of the adsorbed gas. The path that is given began as the second potential's proposal. 10 of the lowest paths were then tried in DFT. Each saddle has a negative curvature in DFT, and was followed down on both sides. A lower path, or another reaction altogether, may exist. Any barrier between the gas and the path's start wasn't searched for in DFT.", "clusters": "A value “on a cluster” is the slab's in ωB97M-V, plus the named method's less ωB97M-V's on H8Cl4MoO3Si2, which is cut from each structure around the reacting atoms, with H on its 6 cut bonds. A gas is its own cluster. Those runs are our DFT code's, all-electron and scalar-relativistic, with the functionals in x2c-TZVPPall with added diffuse functions, and with no counterpoise correction. CCSD(T) is on restricted Hartree–Fock orbitals, with a frozen core and frozen natural orbitals, in x2c-TZVPPall, and MP2 adds the step to x2c-QZVPPall with diffuse functions, without extrapolating. Whatever the cluster leaves out, such as most of a molecule's binding by dispersion, stays the hybrid's. As a test of the cut, the change from r²SCAN+rVV10 to ωB97M-V in the barrier differs by 0.00 eV between cluster and slab, or 0% of that value.", "zero_point_terms": "They are harmonic, from the vibrations of 12 atoms at and around the reacting bonds, with all the others held. Each is for r²SCAN+rVV10's own states, and needn't suit a method whose value is between others.", "warnings": "The optimiser's points go through the program's interface for dynamics, which can warn of a trajectory's energy whenever the search jumps to an unrelated structure. A real change of electronic state at a given structure shows against its single point, and is then listed as a doubt."}, "known_errors": ["This sort of step hasn't been checked against measurements. Where 17 of our saddles' energies from the gas were set against experiments, mostly for small molecules on silicon and metals, r²SCAN+rVV10 was off by 0.38 eV on average (70% of their mean size), and too low in 16. On the same structures the error was 0.30 eV (55%) in rev-vdW-DF2, 0.28 eV (51%) in RPBE.", "In 97 random steps of this kind, searched with one potential, a second search with twice the tries found a path more than 0.1 eV lower, or one with no barrier, in 16, where barriers averaged 0.9 eV. Three slower ones hadn't ended, and neither search can find a mechanism that wasn't among its routes.", "On our structures, mostly of non-metals, VASP's single points repeated 133 of r²SCAN+rVV10's barriers to 0.008 eV on average (1% of their mean size), and 159 reaction energies to 0.012 eV (1%). A finer k-mesh moved such values by under 0.01 eV on average (under 1%), and by 0.17 eV at most.", "Energies are electronic ones, extrapolated to no smearing, with no zero-point, thermal or entropy terms and no spin–orbit coupling. They hold for this slab and coverage, and the slab's size wasn't varied for this case."], "doubts": ["Some of these results are doubtful; see the notes after them."], "reacting_bonds": {"site_and_mechanism": "at an OH bonded to one Si, with the proton of a neighbour, an OH bonded to one Si", "bonds_to_form": ["H109–O114", "Mo113–O98"], "bonds_to_break": ["O105–H109"], "pairs_that_the_search_drew_together": ["H102–O105"], "bonds_free_to_break_or_stay": ["O98–H102"]}, "outcome": "Two saddles were found on the path.", "values": [{"quantity": "barrier", "definition": "The energy of saddle 1 less that of the adsorbed complex. It's the path's largest rise from a minimum to a later saddle. The path itself starts 0.45 eV above the latter, and no barrier between those two was calculated.", "eV": {"r²SCAN+rVV10": 1.09, "CCSD(T) on a cluster": 1.16, "HSE06-D3(BJ)": 1.14, "rev-vdW-DF2": 1.05, "RPBE": 1.22, "ωB97M-V": 1.18}, "agreement": "The slab's 4 methods with dispersion span 0.13 eV, or 12% of r²SCAN+rVV10's value.", "zero_point_term_to_add_eV": {"r²SCAN+rVV10": -0.02}}, {"quantity": "saddle's energy from the gas", "definition": "The energy of saddle 1 less that of the reactants apart. It's negative where the saddle lies below the gas's level.", "eV": {"r²SCAN+rVV10": 0.16, "CCSD(T) on a cluster": null, "HSE06-D3(BJ)": 0.14, "rev-vdW-DF2": 0.29, "RPBE": 1.51, "ωB97M-V": 0.21}, "agreement": "The slab's 4 methods with dispersion agree on the sign, and span 0.15 eV, or 94% of r²SCAN+rVV10's value. RPBE, without dispersion, has the same sign as r²SCAN+rVV10.", "zero_point_term_to_add_eV": {"r²SCAN+rVV10": 0.01}}, {"quantity": "reverse barrier", "definition": "The energy of saddle 1 less that of the path's end. It's the largest such rise on the way back from the path's end.", "eV": {"r²SCAN+rVV10": 0.55, "CCSD(T) on a cluster": null, "HSE06-D3(BJ)": 0.5, "rev-vdW-DF2": 0.59, "RPBE": 0.65, "ωB97M-V": 0.25}, "agreement": "The slab's 4 methods with dispersion span 0.34 eV, or 62% of r²SCAN+rVV10's value.", "zero_point_term_to_add_eV": {"r²SCAN+rVV10": 0.0}}, {"quantity": "largest rise", "definition": "Each method's own largest rise from one state to a later one, between the reactants and the products, among the states that it calculated. In r²SCAN+rVV10 it's from the adsorbed complex to saddle 1.", "eV": {"r²SCAN+rVV10": 1.09, "CCSD(T) on a cluster": 1.16, "HSE06-D3(BJ)": 1.14, "rev-vdW-DF2": 1.05, "RPBE": 1.51, "ωB97M-V": 1.18}, "agreement": "The slab's 4 methods with dispersion span 0.13 eV, or 12% of r²SCAN+rVV10's value.", "zero_point_term_to_add_eV": {"r²SCAN+rVV10": -0.02}}, {"quantity": "adsorption energy", "definition": "The energy of the adsorbed complex less that of the reactants apart. It's negative where the gas binds, before it reacts. Only places near the reacting sites were searched.", "eV": {"r²SCAN+rVV10": -0.94, "CCSD(T) on a cluster": null, "HSE06-D3(BJ)": -1.0, "rev-vdW-DF2": -0.76, "RPBE": 0.29, "ωB97M-V": -0.97}, "agreement": "The slab's 4 methods with dispersion agree on the sign, and span 0.24 eV, or 26% of r²SCAN+rVV10's value. RPBE, without dispersion, has the opposite sign to r²SCAN+rVV10.", "zero_point_term_to_add_eV": {"r²SCAN+rVV10": 0.03}}, {"quantity": "reaction energy", "definition": "The energy of the path's end less that of the reactants apart. It's negative where the step releases energy. The product is the minimum in which this path ends, and may not be the lowest.", "eV": {"r²SCAN+rVV10": -0.4, "CCSD(T) on a cluster": null, "HSE06-D3(BJ)": -0.36, "rev-vdW-DF2": -0.3, "RPBE": 0.86, "ωB97M-V": -0.04}, "agreement": "The slab's 4 methods with dispersion agree on the sign, and span 0.36 eV, or 90% of r²SCAN+rVV10's value. RPBE, without dispersion, has the opposite sign to r²SCAN+rVV10.", "zero_point_term_to_add_eV": {"r²SCAN+rVV10": 0.01}}], "rate_constants": {"about": "log₁₀ of rates in s⁻¹ over one saddle at one site, by harmonic transition-state theory. Each takes its method's energies, and r²SCAN+rVV10's quantum vibrations of the atoms that the zero-point terms cover, with those under 50 cm⁻¹ raised to that. The spread is that of the methods with dispersion. It isn't the whole error, since tunnelling, other paths, anharmonic motion and the other atoms' entropy are left out. None is given where a barrier is too low for the theory, or from a molecule that the method binds by under 3kT. They haven't been checked against measurements, and aren't rates of growth or etching.", "tables": [{"of": "From the gas over saddle 1. It's for a free site and an ideal gas at 1 Torr, and holds while adsorbed molecules mostly desorb again. None is given where they would mostly fill the site.", "rates": [{"celsius": 100, "log10_per_second": {"r²SCAN+rVV10": -2.9, "HSE06-D3(BJ)": -2.7, "rev-vdW-DF2": -4.7, "RPBE": -21.2, "ωB97M-V": -3.6}, "spread_in_decades": 2.0}, {"celsius": 200, "log10_per_second": {"r²SCAN+rVV10": -2.3, "HSE06-D3(BJ)": -2.1, "rev-vdW-DF2": -3.7, "RPBE": -16.7, "ωB97M-V": -2.8}, "spread_in_decades": 1.6}, {"celsius": 300, "log10_per_second": {"r²SCAN+rVV10": -1.9, "HSE06-D3(BJ)": -1.7, "rev-vdW-DF2": -3.1, "RPBE": -13.8, "ωB97M-V": -2.3}, "spread_in_decades": 1.4}, {"celsius": 400, "log10_per_second": {"r²SCAN+rVV10": -1.6, "HSE06-D3(BJ)": -1.4, "rev-vdW-DF2": -2.6, "RPBE": -11.7, "ωB97M-V": -1.9}, "spread_in_decades": 1.2}]}, {"of": "From the adsorbed complex over saddle 1. The molecule can desorb instead, so this doesn't rank gases by how readily they react.", "rates": [{"celsius": 100, "log10_per_second": {"r²SCAN+rVV10": -2.0, "CCSD(T) on a cluster": null, "HSE06-D3(BJ)": -2.7, "rev-vdW-DF2": -1.4, "RPBE": null, "ωB97M-V": -3.2}}, {"celsius": 200, "log10_per_second": {"r²SCAN+rVV10": 1.1, "CCSD(T) on a cluster": null, "HSE06-D3(BJ)": 0.5, "rev-vdW-DF2": 1.5, "RPBE": null, "ωB97M-V": 0.1}}, {"celsius": 300, "log10_per_second": {"r²SCAN+rVV10": 3.0, "CCSD(T) on a cluster": null, "HSE06-D3(BJ)": 2.6, "rev-vdW-DF2": 3.4, "RPBE": null, "ωB97M-V": 2.3}}, {"celsius": 400, "log10_per_second": {"r²SCAN+rVV10": 4.4, "CCSD(T) on a cluster": null, "HSE06-D3(BJ)": 4.1, "rev-vdW-DF2": 4.8, "RPBE": null, "ωB97M-V": 3.8}}]}, {"of": "Backwards from the path's end over saddle 1.", "rates": [{"celsius": 100, "log10_per_second": {"r²SCAN+rVV10": 5.5, "HSE06-D3(BJ)": 6.2, "rev-vdW-DF2": 5.0, "RPBE": 4.2, "ωB97M-V": 9.6}, "spread_in_decades": 4.6}, {"celsius": 200, "log10_per_second": {"r²SCAN+rVV10": 7.1, "HSE06-D3(BJ)": 7.7, "rev-vdW-DF2": 6.8, "RPBE": 6.1, "ωB97M-V": 10.3}, "spread_in_decades": 3.5}, {"celsius": 300, "log10_per_second": {"r²SCAN+rVV10": 8.2, "HSE06-D3(BJ)": 8.6, "rev-vdW-DF2": 7.9, "RPBE": 7.3, "ωB97M-V": 10.8}, "spread_in_decades": 2.9}, {"celsius": 400, "log10_per_second": {"r²SCAN+rVV10": 8.9, "HSE06-D3(BJ)": 9.3, "rev-vdW-DF2": 8.7, "RPBE": 8.2, "ωB97M-V": 11.2}, "spread_in_decades": 2.5}]}]}, "notes": ["A separate search over sites and conformers found no product of this equation alone that lies more than 0.05 eV below this path's.", "CCSD(T) on a cluster gave no energy for the arriving gas and the path's end. Its T₁ diagnostic of 0.026 is too large for one reference to be trusted."], "states": {"about": "All of these are r²SCAN+rVV10's, unless a key names another method. An atom's number is its place in the cell, and a bonded neighbour is any atom within about 1.3 times the sum of the covalent radii, which at a saddle can be a mere contact. Energies count from the surface before the step, with any arriving gas far away. An imaginary wavenumber is from DFT's curvature along a direction that the optimiser's model gave, so its size is a lower limit. Stiff vibrations are the harmonic ones above 1300 cm⁻¹, of the atoms around the reacting bonds alone. A slab's gap and edges are those of the whole thin slab at its k-points, surface states and underside included, so they aren't the material's own. Where a molecule has no bound empty level, its LUMO is a state of its box. The dipole is the whole cell's, and is positive where its positive end is on top.", "in_order": [{"state": "the surface before the step", "is": "a minimum", "lengths_Å": {"O105–H109": 0.96, "H102–O105": 2.3, "O98–H102": 0.97}, "stiff_vibrations_per_cm": [3731, 3804], "bonded_neighbours_Å": {"O98": "H102 0.97, Si74 1.63", "H102": "O98 0.97", "O105": "H109 0.96, Si81 1.63", "H109": "O105 0.96"}, "bader_charges_e": {"O98": -1.46, "H102": 0.62, "O105": -1.45, "H109": 0.62}, "gap_eV": {"r²SCAN+rVV10": 6.72, "HSE06-D3(BJ)": 7.77}, "band_edges_from_the_vacuum_eV": {"r²SCAN+rVV10": {"highest_filled": -8.31, "lowest_empty": -1.59}, "HSE06-D3(BJ)": {"highest_filled": -9.17, "lowest_empty": -1.4}}, "dipole_e_Å": -0.08}, {"state": "the arriving gas", "is": "a molecule of MoOCl₄", "bonded_neighbours_Å": {"Mo113": "O114 1.65, Cl118 2.29, Cl115 2.29, Cl117 2.29, Cl116 2.29", "O114": "Mo113 1.65"}, "bader_charges_e": {"Mo113": 2.39, "O114": -0.65}, "homo_lumo_gap_eV": {"r²SCAN+rVV10": 1.66, "HSE06-D3(BJ)": 2.49}}, {"state": "the adsorbed complex", "is": "a minimum off the path, the lowest that was found with the gas whole, which may lie at another site", "energy_eV": -0.94, "lengths_Å": {"Mo113–O98": 2.47, "Mo113–H102": 2.83}, "stiff_vibrations_per_cm": [3518, 3802], "bonded_neighbours_Å": {"O98": "H102 0.98, Si74 1.66, Mo113 2.47", "H102": "O98 0.98", "Mo113": "O114 1.65, O98 2.47, Cl115 2.29, Cl116 2.30, Cl117 2.30, Cl118 2.34"}, "bader_charges_e": {"O98": -1.47, "H102": 0.64, "Mo113": 2.44, "sum over the atoms from the gas": -0.01}, "gap_eV": {"r²SCAN+rVV10": 1.77, "HSE06-D3(BJ)": 2.59}, "dipole_e_Å": -0.31}, {"state": "the path's start", "is": "a minimum", "energy_eV": -0.48, "lengths_Å": {"H109–O114": 3.05, "Mo113–O98": 2.32, "O105–H109": 0.96, "H102–O105": 1.93, "O98–H102": 0.99}}, {"state": "saddle 1", "is": "a saddle", "energy_eV": 0.16, "lengths_Å": {"H109–O114": 2.84, "Mo113–O98": 1.99, "O105–H109": 1.0, "H102–O105": 1.0, "O98–H102": 1.9}, "angles_deg": {"O105–H109–O114": 86, "H102–O98–Mo113": 92}, "imaginary_wavenumber_per_cm": 212, "stiff_vibrations_per_cm": [1647, 3136, 3231], "bonded_neighbours_Å": {"O98": "Si74 1.62, Mo113 1.99", "H102": "O105 1.00", "O105": "H109 1.00, H102 1.00, Si81 1.76", "H109": "O105 1.00", "Mo113": "O114 1.68, O98 1.99, Cl118 2.27, Cl117 2.30, Cl116 2.42, Cl115 2.48", "O114": "Mo113 1.68"}, "bader_charges_e": {"O98": -1.45, "H102": 0.68, "O105": -1.37, "H109": 0.68, "Mo113": 2.54, "O114": -0.71, "sum over the atoms from the gas": -0.23}, "gap_eV": {"r²SCAN+rVV10": 1.47, "HSE06-D3(BJ)": 2.31}, "dipole_e_Å": -0.62}, {"state": "intermediate 1", "is": "a minimum", "energy_eV": -0.35, "lengths_Å": {"H109–O114": 2.34, "Mo113–O98": 1.9, "O105–H109": 0.98, "H102–O105": 1.12, "O98–H102": 3.25}, "other_bonds_since_the_reactants": "H102–Cl116 formed"}, {"state": "saddle 2", "is": "a saddle", "energy_eV": -0.28, "lengths_Å": {"H109–O114": 1.29, "Mo113–O98": 1.9, "O105–H109": 1.13, "H102–O105": 1.01, "O98–H102": 3.68}, "angles_deg": {"O105–H109–O114": 159, "H102–O98–Mo113": 65}, "imaginary_wavenumber_per_cm": 398, "stiff_vibrations_per_cm": [1310, 1712, 2960], "bonded_neighbours_Å": {"O98": "Si74 1.63, Mo113 1.90", "H102": "O105 1.01", "O105": "H102 1.01, H109 1.13, Si81 1.69", "H109": "O105 1.13", "Mo113": "O114 1.74, O98 1.90, Cl117 2.28, Cl118 2.29, Cl115 2.36, Cl116 2.55", "O114": "Mo113 1.74"}, "bader_charges_e": {"O98": -1.34, "H102": 0.63, "O105": -1.4, "H109": 0.67, "Mo113": 2.56, "O114": -0.86, "sum over the atoms from the gas": -0.26}, "gap_eV": {"r²SCAN+rVV10": 1.92, "HSE06-D3(BJ)": 2.77}, "dipole_e_Å": -0.49}, {"state": "the path's end", "is": "a minimum", "energy_eV": -0.4, "lengths_Å": {"H109–O114": 1.01, "Mo113–O98": 1.87, "O105–H109": 1.61, "H102–O105": 0.97, "O98–H102": 3.78}, "stiff_vibrations_per_cm": [2874, 3597], "bonded_neighbours_Å": {"O98": "Si74 1.64, Mo113 1.87", "H102": "O105 0.97", "O105": "H102 0.97, Si81 1.64", "H109": "O114 1.01", "Mo113": "O114 1.81, O98 1.87, Cl117 2.28, Cl118 2.28, Cl115 2.31, Cl116 2.46", "O114": "H109 1.01, Mo113 1.81"}, "bader_charges_e": {"O98": -1.3, "H102": 0.62, "O105": -1.43, "H109": 0.68, "Mo113": 2.56, "O114": -0.98, "sum over the atoms from the gas": -0.26}, "gap_eV": {"r²SCAN+rVV10": 1.94, "HSE06-D3(BJ)": 2.77}, "dipole_e_Å": -0.3}]}, "structures": {"about": "Positions in Å of the reacting groups and the atoms that hold them, with the vacuum along +z. The slab is periodic in its plane, so two bonded atoms may be printed a cell apart. The minima and saddles are r²SCAN+rVV10's.", "the path's start": "Si74 1.24 10.63 12.38; Si81 5.01 12.30 12.72; O98 1.66 11.19 13.90; H102 2.63 11.33 13.99; O105 4.55 11.55 14.10; H109 4.94 10.70 14.33; Mo113 1.06 10.72 16.10; O114 2.53 9.94 16.04; Cl115 -0.83 12.07 15.42; Cl116 2.12 12.78 16.40; Cl117 -0.11 8.98 15.20; Cl118 0.46 10.44 18.22", "saddle 1": "Si74 1.25 10.63 12.42; Si81 5.03 12.25 12.57; O98 1.73 11.12 13.88; H102 3.59 11.37 14.18; O105 4.57 11.29 13.98; H109 4.79 10.32 13.96; Mo113 1.37 10.84 15.82; O114 2.85 10.06 16.01; Cl115 -0.64 12.22 15.39; Cl116 2.54 12.95 16.05; Cl117 0.12 8.99 15.29; Cl118 0.77 10.84 18.01", "saddle 2": "Si74 1.20 10.56 12.31; Si81 5.13 12.29 12.72; O98 1.23 11.20 13.80; H102 4.53 12.37 14.91; O105 4.94 11.69 14.29; H109 4.23 10.85 14.57; Mo113 1.65 10.79 15.60; O114 3.24 10.25 15.13; Cl115 -0.15 12.22 16.11; Cl116 2.91 12.99 15.89; Cl117 0.43 8.88 15.43; Cl118 1.94 10.40 17.84", "the path's end": "Si74 1.19 10.55 12.30; Si81 5.12 12.28 12.77; O98 1.22 11.17 13.82; H102 4.68 12.22 14.95; O105 4.94 11.59 14.25; H109 3.88 10.50 14.78; Mo113 1.45 10.80 15.64; O114 3.09 10.12 15.28; Cl115 -0.32 12.23 16.03; Cl116 2.74 12.86 16.00; Cl117 0.16 8.94 15.34; Cl118 1.58 10.29 17.86"}, "notes_on_the_results": {"doubts": ["The path's start lies 0.45 eV above the adsorbed complex. No path up to it was converged, so a higher saddle may lie there. Or a much easier way may start from that complex."]}, "run_times": ["search for the step's paths with the learned potential PET-MAD and D3(BJ) (118 atoms): 3,825 s on 16 vCPUs (AMD EPYC).", "first guesses at the step's saddles with the learned potential PET-MAD and D3(BJ) (118 atoms): 309 s on 16 vCPUs (AMD EPYC).", "searches for saddles and their ends with a learned potential, and not DFT, 3 runs (118 atoms): 16 to 280 s each on one shared H100.", "turning groups about their bonds, with no energies: 2 s on 4 vCPUs (Intel Xeon).", "relaxations with a learned potential, and not DFT, 2 runs (118 atoms): 37 to 76 s each on one shared H100.", "checks of the proposed structures with the learned potential PET-MAD and D3(BJ), 2 runs (118 atoms): 22 to 316 s each on 8 vCPUs (AMD EPYC, Intel Xeon).", "r²SCAN+rVV10 relaxation in our DFT code, with the learned potential PET-MAD choosing the steps, 11 runs (112 to 118 atoms): 32 to 312 s each on 16 vCPUs (AMD EPYC, AMD EPYC 9755, Intel Xeon).", "r²SCAN+rVV10 single point in our DFT code, with a search for lower electronic states, 16 runs (112 to 118 atoms): 43 to 336 s each on 16 vCPUs (AMD EPYC, AMD EPYC 9755, Intel Xeon).", "r²SCAN+rVV10 relaxation of a molecule in our DFT code, with the learned potential PET-MAD choosing the steps (6 atoms): 42 s on 8 vCPUs (Intel Xeon).", "r²SCAN+rVV10 single point of a molecule in our DFT code, with a search for lower electronic states (6 atoms): 60 s on 8 vCPUs (AMD EPYC).", "r²SCAN+rVV10 search for saddles and their ends in our DFT code, with the learned potential PET-MAD choosing the steps, 3 runs (118 atoms): 569 to 3,066 s each on 16 vCPUs (AMD EPYC, Intel Xeon).", "search for the lowest product with the learned potential PET-MAD and D3(BJ) (118 atoms): 703 s on 16 vCPUs (AMD EPYC).", "rev-vdW-DF2 single point of a molecule in our DFT code, with a search for lower electronic states (6 atoms): 39 s on 8 vCPUs (AMD EPYC).", "RPBE single point of a molecule in our DFT code, with a search for lower electronic states (6 atoms): 21 s on 8 vCPUs (AMD EPYC).", "HSE06-D3(BJ) single point of a molecule in our DFT code, with a search for lower electronic states (6 atoms): 33 s on 8 vCPUs (AMD EPYC).", "ωB97M-V single point of a molecule in our DFT code, with a search for lower electronic states (6 atoms): 91 s on 8 vCPUs (AMD EPYC).", "rev-vdW-DF2 single point in our DFT code, with a search for lower electronic states (112 atoms): 30 s on 16 vCPUs (AMD EPYC).", "RPBE single point in our DFT code, with a search for lower electronic states (112 atoms): 18 s on 16 vCPUs (AMD EPYC).", "HSE06-D3(BJ) single point in our DFT code, with a search for lower electronic states (112 atoms): 16 s on one H200.", "ωB97M-V single point in our DFT code, with a search for lower electronic states (112 atoms): 26 s on one H200.", "rev-vdW-DF2 single points on 4 structures in our DFT code, with a search for lower electronic states (118 atoms): 216 s on 16 vCPUs (AMD EPYC).", "RPBE single points on 4 structures in our DFT code, with a search for lower electronic states (118 atoms): 150 s on 16 vCPUs (AMD EPYC).", "HSE06-D3(BJ) single points on 4 structures in our DFT code, with a search for lower electronic states (118 atoms): 625 s on 16 vCPUs (Intel Xeon).", "ωB97M-V single points on 4 structures in our DFT code, with a search for lower electronic states (118 atoms): 7,046 s on 16 vCPUs (Intel Xeon).", "r²SCAN+rVV10 force constants by finite differences in our DFT code, 5 runs (112 to 118 atoms): 316 to 1,604 s each on 16 vCPUs (AMD EPYC, Intel Xeon, Intel Xeon 6975P-C).", "r²SCAN+rVV10 force constants by finite differences in our DFT code (6 atoms): 194 s on 8 vCPUs (AMD EPYC).", "single points of a molecule or a capped cluster in HSE06-D3(BJ), ωB97M-V, r²SCAN+rVV10, in a triple-zeta basis, in our DFT code, 6 runs (6 to 18 atoms): 9 to 65 s each on 8 vCPUs (AMD EPYC, AMD EPYC 9755).", "CCSD(T) of a molecule or a capped cluster in a triple-zeta basis, with MP2 in a quadruple-zeta one, in our DFT code (12 atoms): 44 s on 8 vCPUs (AMD EPYC).", "CCSD(T) of a molecule or a capped cluster in a triple-zeta basis, with MP2 in a quadruple-zeta one, in our DFT code (6 atoms): 39 s on 16 vCPUs (AMD EPYC).", "CCSD(T) of a molecule or a capped cluster in a triple-zeta basis, with MP2 in a quadruple-zeta one, in our DFT code, 4 runs (18 atoms): 90 to 230 s each on 32 vCPUs (AMD EPYC, AMD EPYC 9755, Intel Xeon)."]}